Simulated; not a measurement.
{"formula": "CdSnAsP", "space_group": "I2_12_12_1", "property": "surface energy and band edges", "of": {"face": "(0 1 1)", "terminations": ["half a plane of As, with Cd at 0.62 Å beneath it as cut", "half a plane of As, with Cd at 0.62 Å beneath it as cut"]}, "method": {"name": "r²SCAN+rVV10 on a slab, with HSE06 for the band edges that are marked so", "program": "dft", "known_error": "In our tests on ten faces, ionisation energies were on average 0.4 eV off in HSE06 and 0.8 in r²SCAN, and up to 1.1 and 1.7 too low (MgO), and seven faces' affinities 0.3 and 0.4 eV off on average, and up to 0.9 and 1.2; the surface energy is untested."}, "notes": ["The cut leaves half of one plane on each side, and a face that ends in a whole plane can have very different values.", "The cut breaks 5.1 Cd–P (2.57 Å), 2.5 Cd–As (2.64 Å) and 2.5 Sn–As (2.60 Å) bonds per nm², for the two new faces together.", "The slab's two sides end in the same planes, but their atoms may lie differently, so its energy and stress are their means, and any pair of numbers has one for each.", "The slab is bare and stoichiometric. A learned potential (PET-OMat) chose its cut and starting positions, from which r²SCAN+rVV10 relaxed it, with its middle held. A reconstruction may have been missed.", "The values leave out spin–orbit coupling."], "caution": "Some of these results are doubtful; see the notes after them.", "values": {"mean_surface_energy_J_per_m2": 0.79, "ionisation_energy_eV": [4.69, 4.7], "electron_affinity_eV": [4.29, 4.31], "ionisation_energy_hse06_eV": [4.82, 4.83], "electron_affinity_hse06_eV": [4.07, 4.08], "mean_tensile_surface_stress_averaged_over_directions_N_per_m": 1.8, "outer_atoms_move_out_from_slab_middle_A": [{"As": -0.23}, {"As": -0.31}]}, "structure": {"cell": {"a": 5.967, "b": 6.04, "c": 11.78}, "sites": [["Cd", "4c", 0, 0.25, 0.1157], ["Sn", "4c", 0, 0.25, 0.6237], ["As", "4a", 0.2479, 0, 0.25], ["P", "4b", 0.25, 0.5122, 0]], "relaxed_in": "r²SCAN+rVV10", "starting_structure": "a calculated one, made by putting other elements into a structure from the Materials Project or the Crystallography Open Database and relaxing it with the learned potential PET-OMat", "slab": {"atoms": 64, "thickness_A": 21.5, "surface_cell": {"a": 7.26, "b": 11.13, "gamma": 77.8}}}, "ground_state": {"method": "r²SCAN+rVV10", "program": "dft", "energy_above_hull_meV_per_atom": 4, "magnetic_order": "none"}, "notes_on_the_results": {"notes": ["Relaxing forms new As–P bonds of 2.39 Å.", "It moves As atoms by up to 1.4 Å, so the values are of a face that has rearranged, and may no longer end as it was cut.", "Another cut of this face, which the learned potential puts about as low or lower, wasn't calculated to the end or failed a check.", "The remaining notes are on the crystal's structure and ground state.", "In r²SCAN+rVV10, a gap as narrow as this crystal's is often half the real one, or less."]}, "run_times": {"this_property": ["The learned potential PET-OMat, first guess at the structure, which DFT may not use (8 atoms): 7 s on 4 vCPUs (Intel Xeon).", "The learned potential PET-OMat, screening and relaxations of candidate slabs, 3 runs (at most 128 atoms): from 29 s (1 face) to 3.8 min (14 faces) on 16 vCPUs (AMD EPYC), summing to 5.4 min.", "r²SCAN+rVV10 single point, 17 runs: from 19 s (16 atoms, 105 k-points) to 4.5 min (64 atoms, 40 k-points, cell with vacuum) on 16 vCPUs (AMD EPYC), summing to 24 min.", "r²SCAN+rVV10 single point, 7 runs: from 24 s (8 atoms, 140 k-points) to 7.2 min (48 atoms, 15 k-points, cell with vacuum) on 4 vCPUs, summing to 15 min.", "r²SCAN+rVV10 relaxation in a fixed cell (24 atoms, 16 k-points, cell with vacuum, 5 steps): 6 s on one H100 GPU.", "r²SCAN+rVV10 relaxation in a fixed cell, 6 runs (cell with vacuum): from 71 s (48 atoms, 8 k-points, 7 steps) to 3.3 min (64 atoms, 8 k-points, 9 steps) on 16 vCPUs (AMD EPYC), summing to 11 min.", "r²SCAN+rVV10 single point with band energies, 3 runs (cell with vacuum): from 90 s (40 atoms, 16 k-points, bands at 20 k-points) to 3.1 min (64 atoms, 12 k-points, bands at 17 k-points) on 16 vCPUs (AMD EPYC), summing to 7.5 min.", "r²SCAN+rVV10 single point with band energies, 2 runs (8 atoms, bands at 1 k-point): 10 s (75 k-points) and 13 s (5×5×5 k-mesh) on 4 vCPUs (AMD EPYC).", "HSE06 single point (8 atoms, 75 k-points): 12 s on 16 vCPUs (AMD EPYC).", "HSE06 single point, 2 runs (cell with vacuum): 8.1 min (24 atoms, 9 k-points) and 77 min (48 atoms, 6 k-points) on 16 vCPUs (AMD EPYC).", "HSE06 single point (48 atoms, 6 k-points, cell with vacuum): 30 min on 32 vCPUs (AMD EPYC).", "Together these used 52 vCPU-hours and 6 s of an H100.", "These runs were for 5 cuts of its faces together."]}}